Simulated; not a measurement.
{"formula": "Mg2Cu", "space_group": "Fddd", "property": "relaxed structure and ground state", "method": {"name": "SCAN", "program": "VASP 6.6.1", "in_general": "The crystal is relaxed with density functional theory in VASP, a plane-wave PAW code, using SCAN, a meta-GGA functional, with spin. DFT starts from a learned potential's guess (PET-MAD or PET-OMat) where that lies near the starting structure, and from the starting structure too where the guess goes far. A few collinear magnetic orders are tried wherever a moment survives, and the relaxation keeps the starting symmetry unless such an order lowers it. All this is at 0 K, for perfectly ordered crystals, without zero-point energy, spin–orbit coupling, a Hubbard U or long-range dispersion forces. VASP gives the energies, forces and stresses, and our own optimiser moves the atoms and the cell, with the stress corrected for the finite cutoff."}, "structure": {"origin_choice": 2, "cell": {"a": 5.2, "b": 8.941, "c": 18.048}, "sites": [["Mg", "16f", 0.125, 0.2902, 0.125], ["Mg", "16g", 0.125, 0.125, 0.5402], ["Cu", "16g", 0.125, 0.125, 0.2517]], "relaxed_in": "SCAN", "starting_structure": "a measured one from the Crystallography Open Database", "before_relaxation": {"space_group": "Fddd", "origin_choice": 2, "cell": {"a": 5.284, "b": 9.07, "c": 18.25}, "sites": [["Mg", "16f", 0.125, 0.286, 0.125], ["Mg", "16g", 0.125, 0.125, 0.536], ["Cu", "16g", 0.125, 0.125, 0.253]]}}, "values": {"volume_Å3_per_atom": 17.48, "density_g_per_cm3": 3.55, "formation_energy_eV_per_atom": -0.171, "band_gap_eV": 0.0, "magnetic_order": "none"}, "measured": ["Measured at an unlisted temperature: a = 5.284 Å, b = 9.070 Å and c = 18.250 Å (Zeitschrift für Metallkunde 42, 321, 1951; COD 1525235). The relaxed volume is 4.1% smaller. In the measured cell, the relaxed fractional coordinates put every atom within 0.08 Å of its measured place."], "notes_on_the_results": {"notes": ["Relaxed Mg₂Cu: space group Fddd, 12 atoms in the primitive cell, 17.48 Å³ per atom, 3.55 g/cm³", "Neighbours: Mg1 has 4 Cu (2 at 2.69 and 2 at 2.72 Å) and 11 Mg at 2.95 to 3.36 Å. Mg2 has 4 Cu (2 at 2.68 and 2 at 2.71 Å) and 11 Mg at 2.97 to 3.36 Å. Cu has 2 Cu at 2.59 Å and 8 Mg at 2.68 to 2.72 Å.", "Formation energy: −0.171 eV per atom, from hcp Mg (space group P6_3/mmc) and fcc Cu (space group Fm-3m).", "Magnetism: no moments. No lower state came from starting with parallel spins.", "Band gap (SCAN): none, so it is a metal. Its electrons could fill whole bands, but these overlap the next by at least 1.40 eV. The density of states at the Fermi level, averaged over about 0.1 eV, is 0.29 per eV per atom."]}, "run_times": {"this_calculation": ["VASP, SCAN single point, 2 runs (12 atoms, light settings): 4.0 min (20 k-points, spin-polarised) and 4.0 min (135 k-points) on 4 vCPUs (AMD EPYC).", "VASP, SCAN single point, 2 runs (12 atoms): 3.7 min (135 k-points, spin-polarised, light settings) and 3.9 min (256 k-points) on 16 vCPUs (AMD EPYC).", "The learned potential PET-OMat, finite-difference Hessian to precondition DFT's relaxation, 2 runs (12 atoms): 10 to 11 s each on 4 vCPUs (AMD EPYC).", "VASP, SCAN relaxation, 2 runs (12 atoms): 8.0 min (96 k-points, 4 steps) and 9.7 min (256 k-points, 3 steps) on 16 vCPUs (AMD EPYC).", "VASP, SCAN single point with band energies (12 atoms, 256 k-points, bands at 97 k-points): 6.4 min on 16 vCPUs (AMD EPYC).", "Together these used 9.0 vCPU-hours."]}}